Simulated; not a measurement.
{"property": "hyperfine couplings of a paramagnetic defect, as ESR and ENDOR would see them", "host": "rock-salt MgO", "formula": "MgO", "defect": "Ga on a site of Mg next to a vacancy of Mg", "symbol": "Ga_Mg–v_Mg", "charge": 2, "spin_S": "3/2", "method": "Every coupling is calculated by DFT, and not measured, in the plane-wave PAW program VASP 6.6.1 (a patched build), with the tensors as in Szász, Hornos, Marsman and Gali (Phys. Rev. B 88, 075202). Each is under its method's name: the screened hybrid HSE06; DD-PBE0, an unscreened hybrid with a share of 1/ε∞ = 0.333 of exact exchange (with ε∞ from r²SCAN in our DFT code); the meta-GGA r²SCAN; or the GGA PBEsol. With less exact exchange a trapped carrier tends to spread further. The cell has 160 sites, on r²SCAN's lattice from our DFT code, with the Γ point alone, a cutoff of 405 eV and the PAW files Ga_d_GW, Mg_pv and O. The starting structure and the spin came from an earlier search over sites, shapes and spins, in r²SCAN and HSE06 in our DFT code. HSE06 relaxed it at that spin, aiming at forces under 0.05 eV/Å. Each method was then made self-consistent at that one structure and spin, from HSE06's orbitals. The contact term includes VASP's perturbative term for the core's polarisation at O, which VASP finds with a GGA's potential in every method. It leaves out the frozen core's polarisation at Ga and Mg. No zero-field splitting is given, since this method can't give one for spins on heavier atoms or on separate anions. The calculation is scalar-relativistic, with no spin–orbit coupling, and so has no g shift and no orbital term. It has no vibrations either. Nuclear spins, moments and abundances are from EasySpin's table, after Stone (IAEA INDC(NDS)-0658 and 0650).", "lab_check": "For nuclei other than transition-metal guests' own, the method passed its check against 73 measured couplings of 45 centres: HSE06's median error in a coupling's size was 7%, with 65 within 30%. DD-PBE0's was 7%, r²SCAN's 10% and PBEsol's 19%. HSE06's median error in 16 measured quadrupole couplings' sizes was 8%, and 58 of 71 centres had the point group of their source's model. Signs weren't checked, and many of the measured values were read from abstracts or from others' tables. Another 8 measured centres have no finished calculation.", "known_error": "In tests in HSE06 on a few centres, the largest coupling of the atom with the most spin changed by up to 7% in a cell twice as large (5 centres, in SiC, AlN, Si₃N₄ and HfO₂), by up to 3% with a higher cutoff and finer grids (9 centres), and by under 1% when relaxed further (10). In the first two of those tests, weaker couplings changed by up to 11% and 6%. All of those were at the Γ point. For five more centres in smaller cells of InGaZnO₄, In₂O₃ and ZnO, three of them at a mean-value point, the higher cutoff and finer grids changed none by over 4%. In narrower gaps the spin reaches further, and the errors are larger: for Se⁺ in Si, in PBEsol, 512 sites on a mesh changed the nearest Si's coupling by about 20%, and a weaker one by over a factor of two. Each PAW file was tested on a few small radicals or free ions, against all-electron X2C in PySCF in the same functional, with the coupling's operator by our own code. Each isotope below has VASP's error in a for the worst test with s-like spin, and for the worst with pure p or d spin, whose a comes from polarisation alone, where there was such a test. Those errors are percentages of the all-electron HSE06 value, and a positive one lies on the side away from zero. With p or d spin, much of r²SCAN's and PBEsol's difference from HSE06 in a is this error in the core's treatment, so b and the atoms' spins compare the functionals more fairly. The field gradients weren't tested in that way. Quadrupole couplings of B, Zn, Ga, Ge and In may be somewhat off. Searching 61 defects again, with three times the random moves, found a lower state at 7 of their 183 stable charges (4%).", "definitions": "Couplings are for H = S·A·I, with the state's whole spin S, and include the sign of the isotope's magnetic moment. The isotropic part a is the contact term. The axial part b is half of the dipolar principal value of largest size, so an axial tensor has a + 2b along its axis and a − b across it. At g = 2, 28.0 MHz splits a line by 1 mT. Vzz is the electric field gradient's principal value of largest size, and η is |Vxx − Vyy|/|Vzz|. In the methods other than HSE06, b and Vzz are from the principal values whose axes lie nearest to HSE06's. An atom's spin is the net spin, in electrons, of all the space that is nearer to it than to any other atom, so a vacancy's is shared among its neighbours. The parts by angular momentum are those within its PAW sphere, which misses much of a diffuse orbital and can take in some of a neighbour's. Places are in Å from the defect's middle. They and the axes are in the Cartesian frame of the primitive cell below. A small v is a vacancy.", "structure_in_HSE06": {"in_words": "One Ga lies on a 6-fold site of Mg, with 6 O at 1.97 to 2.10 Å. A 6-fold site of Mg is empty, 2.90 Å from the Ga.", "atoms_as_element_x_y_z_spin": ["Ga 0.00 1.02 -1.02 0.00", "O 0.00 1.20 0.94 0.02", "O 0.00 -0.94 -1.19 0.02", "O -2.03 1.07 -1.07 0.00", "O 2.03 1.07 -1.07 0.00", "O -2.10 -1.03 1.03 0.76", "O 0.00 -1.05 3.12 0.53", "O 2.10 -1.03 1.03 0.76", "O 0.00 3.13 -1.09 0.00", "O 0.00 -3.13 1.05 0.53", "O 0.00 1.09 -3.13 0.00", "Mg -2.06 1.12 1.03 0.00", "Mg -2.06 -1.03 -1.12 0.00", "Mg 2.06 -1.03 -1.12 0.00", "Mg 2.06 1.12 1.03 0.00", "Mg 0.00 -3.07 -1.08 0.00", "Mg 0.00 1.08 3.07 0.00"]}, "spin_on_all_atoms_by_element": {"HSE06": {"Ga": 0.0, "Mg": -0.06, "O": 3.06}, "DD-PBE0": {"Ga": 0.0, "Mg": -0.05, "O": 3.05}, "r²SCAN": {"Ga": 0.0, "Mg": -0.07, "O": 3.07}, "PBEsol": {"Ga": 0.0, "Mg": -0.04, "O": 3.04}}, "isotopes": {"⁶⁹Ga": {"I": "3/2", "γ/2π_MHz/T": 10.248, "Q_barn": 0.171, "natural_abundance_percent": 60.108, "tests_on_radicals": {"with s-like spin": {"all_electron_a_in_HSE06_MHz": 1783, "VASP's_error_percent": {"HSE06": -1, "r²SCAN": -3, "PBEsol": 0}}, "with pure p spin": {"all_electron_a_in_HSE06_MHz": -310, "VASP's_error_percent": {"HSE06": 22, "r²SCAN": 31, "PBEsol": 5}}, "VASP's_error_in_b_in_HSE06_percent": -2}}, "¹⁷O": {"I": "5/2", "γ/2π_MHz/T": -5.774, "Q_barn": -0.0256, "natural_abundance_percent": 0.038, "tests_on_radicals": {"with s-like spin": {"all_electron_a_in_HSE06_MHz": -275, "VASP's_error_percent": {"HSE06": 3, "r²SCAN": 15, "PBEsol": 6}}, "with pure p spin": {"all_electron_a_in_HSE06_MHz": -58.8, "VASP's_error_percent": {"HSE06": 5, "r²SCAN": 69, "PBEsol": 19}}, "VASP's_error_in_b_in_HSE06_percent": 2}}, "²⁵Mg": {"I": "5/2", "γ/2π_MHz/T": -2.608, "Q_barn": 0.199, "natural_abundance_percent": 10.0, "tests_on_radicals": {"with s-like spin": {"all_electron_a_in_HSE06_MHz": -177, "VASP's_error_percent": {"HSE06": 0, "r²SCAN": -6, "PBEsol": 0}}, "VASP's_error_in_b_in_HSE06_percent": 1}}}, "about_the_shells": "No symmetry was imposed on the runs. The approximate point group has those of the crystal's operations that keep the nearby atoms within 0.07 Å (0.2 Å in a flexible network, if its bonds match), and the main spins and their couplings within 15%, in HSE06 or on a mesh if one was run. Spins and tensors are averaged over it, since the supercell and its k-point often have less symmetry than the defect. Where they split like nuclei by more than that, the group found is too low. A shell is the nuclei of one element that lie about as far from the defect's middle and whose principal values match within about 5% of the largest, by symmetry or by chance. Its values are their mean, and its place, neighbours and axis are those of one of them. Only the defect's own atoms, those with the most spin and the most strongly coupled are given, and none that lies nearly as close to the defect's image in the next cell. The values are for one frozen structure, whose spin can be gathered on fewer atoms than ESR finds. A real centre that hops or tunnels between like distortions shows their average, and one on another of the host's sites may differ.", "approximate_point_group": "C2v", "shells": [{"nucleus": "⁶⁹Ga", "count": 1, "role": "the defect's own", "place_Å": "0.00 1.02 -1.02", "from_the_nearest_atom_with_the_most_spin_Å": 3.58, "neighbours": "6 O at 1.97 to 2.10 Å", "spin_on_each_atom": {"HSE06": -0.001, "DD-PBE0": -0.001, "r²SCAN": -0.001, "PBEsol": -0.001}, "isotropic_a_MHz": {"HSE06": -1.79, "DD-PBE0": -1.1, "r²SCAN": -4.43, "PBEsol": -4.39}, "axial_b_MHz": {"HSE06": 0.18, "DD-PBE0": 0.18, "r²SCAN": 0.19, "PBEsol": 0.17}, "principal_values_in_HSE06_MHz": [-2.06, -1.88, -1.42], "axis_of_b_in_HSE06": "0.00 0.71 -0.71", "quadrupole_coupling_eQVzz/h_MHz": {"HSE06": -6.13, "DD-PBE0": -6.22, "r²SCAN": -6.01, "PBEsol": -6.25}, "η_in_HSE06": 0.47}, {"nucleus": "¹⁷O", "count": 2, "role": "the one with the most spin in HSE06", "place_Å": "2.10 -1.03 1.03", "neighbours": "5 Mg at 2.13 to 2.23 Å", "spin_on_each_atom": {"HSE06": 0.763, "DD-PBE0": 0.814, "r²SCAN": 0.629, "PBEsol": 0.501}, "spin_in_its_sphere_in_HSE06": {"s": 0.011, "p": 0.613}, "isotropic_a_MHz": {"HSE06": -15.0, "DD-PBE0": -17.1, "r²SCAN": -26.2, "PBEsol": -7.89}, "core's_part_of_a_in_HSE06_MHz": 31.9, "axial_b_MHz": {"HSE06": -37.7, "DD-PBE0": -40.1, "r²SCAN": -30.8, "PBEsol": -22.2}, "principal_values_in_HSE06_MHz": [-90.4, 23.1, 22.2], "axis_of_b_in_HSE06": "0.99 0.07 -0.07", "quadrupole_coupling_eQVzz/h_MHz": {"HSE06": -14.2, "DD-PBE0": -15.2, "r²SCAN": -11.2, "PBEsol": -7.68}, "η_in_HSE06": 0.01}, {"nucleus": "¹⁷O", "count": 2, "place_Å": "0.00 -3.13 1.05", "from_the_nearest_atom_with_the_most_spin_Å": 2.97, "neighbours": "5 Mg at 2.09 to 2.20 Å", "spin_on_each_atom": {"HSE06": 0.534, "DD-PBE0": 0.545, "r²SCAN": 0.473, "PBEsol": 0.418}, "spin_in_its_sphere_in_HSE06": {"s": 0.009, "p": 0.444}, "isotropic_a_MHz": {"HSE06": -14.3, "DD-PBE0": -16.7, "r²SCAN": -20.8, "PBEsol": -7.45}, "core's_part_of_a_in_HSE06_MHz": 23.4, "axial_b_MHz": {"HSE06": -26.0, "DD-PBE0": -27.1, "r²SCAN": -21.3, "PBEsol": -16.0}, "principal_values_in_HSE06_MHz": [-66.3, 12.8, 10.6], "axis_of_b_in_HSE06": "0.00 0.97 0.23", "quadrupole_coupling_eQVzz/h_MHz": {"HSE06": -9.44, "DD-PBE0": -9.92, "r²SCAN": -7.46, "PBEsol": -5.28}, "η_in_HSE06": 0.06}, {"nucleus": "¹⁷O", "count": 4, "place_Å": "-4.17 -1.02 -1.04", "from_the_nearest_atom_with_the_most_spin_Å": 2.93, "neighbours": "6 Mg at 2.07 to 2.16 Å", "spin_on_each_atom": {"HSE06": 0.032, "DD-PBE0": 0.025, "r²SCAN": 0.042, "PBEsol": 0.045}, "spin_in_its_sphere_in_HSE06": {"s": 0.001, "p": 0.029}, "isotropic_a_MHz": {"HSE06": -0.82, "DD-PBE0": -0.96, "r²SCAN": -1.54, "PBEsol": -0.48}, "core's_part_of_a_in_HSE06_MHz": 1.56, "axial_b_MHz": {"HSE06": -1.94, "DD-PBE0": -1.62, "r²SCAN": -2.34, "PBEsol": -2.27}, "principal_values_in_HSE06_MHz": [-4.7, 1.11, 1.11], "axis_of_b_in_HSE06": "0.72 -0.02 0.69", "quadrupole_coupling_eQVzz/h_MHz": {"HSE06": -0.78, "DD-PBE0": -0.69, "r²SCAN": -0.85, "PBEsol": -0.76}, "η_in_HSE06": 0.45}, {"nucleus": "¹⁷O", "count": 2, "place_Å": "0.00 -5.21 -1.05", "from_the_nearest_atom_with_the_most_spin_Å": 5.12, "neighbours": "6 Mg at 2.09 to 2.14 Å", "spin_on_each_atom": {"HSE06": 0.031, "DD-PBE0": 0.025, "r²SCAN": 0.043, "PBEsol": 0.048}, "spin_in_its_sphere_in_HSE06": {"s": 0.001, "p": 0.028}, "isotropic_a_MHz": {"HSE06": -0.74, "DD-PBE0": -0.78, "r²SCAN": -1.63, "PBEsol": -0.51}, "core's_part_of_a_in_HSE06_MHz": 1.51, "axial_b_MHz": {"HSE06": -1.86, "DD-PBE0": -1.54, "r²SCAN": -2.34, "PBEsol": -2.27}, "principal_values_in_HSE06_MHz": [-4.46, 1.14, 1.1], "axis_of_b_in_HSE06": "0.00 0.72 0.69", "quadrupole_coupling_eQVzz/h_MHz": {"HSE06": -0.83, "DD-PBE0": -0.72, "r²SCAN": -0.95, "PBEsol": -0.88}, "η_in_HSE06": 0.31}, {"nucleus": "¹⁷O", "count": 4, "place_Å": "-4.19 -3.10 1.02", "from_the_nearest_atom_with_the_most_spin_Å": 2.95, "neighbours": "6 Mg at 2.08 to 2.14 Å", "spin_on_each_atom": {"HSE06": 0.022, "DD-PBE0": 0.018, "r²SCAN": 0.031, "PBEsol": 0.035}, "spin_in_its_sphere_in_HSE06": {"p": 0.02}, "isotropic_a_MHz": {"HSE06": -0.41, "DD-PBE0": -0.51, "r²SCAN": -1.0, "PBEsol": -0.21}, "core's_part_of_a_in_HSE06_MHz": 1.1, "axial_b_MHz": {"HSE06": -1.4, "DD-PBE0": -1.17, "r²SCAN": -1.74, "PBEsol": -1.67}, "principal_values_in_HSE06_MHz": [-3.21, 1.0, 0.96], "axis_of_b_in_HSE06": "0.73 0.68 0.03", "quadrupole_coupling_eQVzz/h_MHz": {"HSE06": -0.53, "DD-PBE0": -0.48, "r²SCAN": -0.56, "PBEsol": -0.47}, "η_in_HSE06": 0.66}, {"nucleus": "²⁵Mg", "count": 2, "place_Å": "4.34 -1.03 1.03", "from_the_nearest_atom_with_the_most_spin_Å": 2.23, "neighbours": "6 O at 2.00 to 2.23 Å", "spin_on_each_atom": {"HSE06": 0.007, "DD-PBE0": 0.009, "r²SCAN": 0.005, "PBEsol": 0.005}, "spin_in_its_sphere_in_HSE06": {"s": -0.002, "p": 0.001, "d": 0.002}, "isotropic_a_MHz": {"HSE06": 1.86, "DD-PBE0": 1.71, "r²SCAN": 1.53, "PBEsol": 0.96}, "axial_b_MHz": {"HSE06": -0.27, "DD-PBE0": -0.3, "r²SCAN": -0.22, "PBEsol": -0.17}, "principal_values_in_HSE06_MHz": [2.14, 2.14, 1.32], "axis_of_b_in_HSE06": "1.00 0.03 -0.03", "quadrupole_coupling_eQVzz/h_MHz": {"HSE06": 5.84, "DD-PBE0": 6.55, "r²SCAN": 4.27, "PBEsol": 2.57}, "η_in_HSE06": 0.01}, {"nucleus": "²⁵Mg", "count": 2, "place_Å": "0.00 -5.32 1.03", "from_the_nearest_atom_with_the_most_spin_Å": 4.78, "neighbours": "6 O at 2.03 to 2.20 Å", "spin_on_each_atom": {"HSE06": 0.005, "DD-PBE0": 0.005, "r²SCAN": 0.004, "PBEsol": 0.005}, "spin_in_its_sphere_in_HSE06": {"s": -0.002, "p": 0.001, "d": 0.002}, "isotropic_a_MHz": {"HSE06": 1.44, "DD-PBE0": 1.35, "r²SCAN": 1.15, "PBEsol": 0.81}, "axial_b_MHz": {"HSE06": -0.22, "DD-PBE0": -0.23, "r²SCAN": -0.19, "PBEsol": -0.16}, "principal_values_in_HSE06_MHz": [1.66, 1.66, 1.0], "axis_of_b_in_HSE06": "0.00 1.00 0.06", "quadrupole_coupling_eQVzz/h_MHz": {"HSE06": 3.6, "DD-PBE0": 3.91, "r²SCAN": 2.55, "PBEsol": 1.48}, "η_in_HSE06": 0.08}], "agreement_between_methods": {"about": "Each is against HSE06. The overlap is 1 − Σ|s − s′|/Σ(|s| + |s′|) over all atoms, and is 1 where their spins are the same. The counts and the mean are over the shells above that have a principal value of 5 MHz or more in HSE06, and the mean is of the changes' sizes, in the principal value whose axis lies nearest to that of HSE06's largest.", "DD-PBE0": {"overlap_of_the_atoms'_spins": 0.96, "shells_with_the_same_sign_of_a": "2 of 2", "same_strongest_shell": true, "mean_change_in_the_largest_principal_value_percent": 7}, "r²SCAN": {"overlap_of_the_atoms'_spins": 0.87, "shells_with_the_same_sign_of_a": "2 of 2", "same_strongest_shell": true, "mean_change_in_the_largest_principal_value_percent": 4}, "PBEsol": {"overlap_of_the_atoms'_spins": 0.76, "shells_with_the_same_sign_of_a": "2 of 2", "same_strongest_shell": true, "mean_change_in_the_largest_principal_value_percent": 41}}, "host_crystal": {"space_group": "Fm-3m", "primitive_cell_Å": ["2.1019 -2.1019 0.0000", "-2.1019 0.0000 -2.1019", "2.1019 2.1019 0.0000"], "supercell_matrix": [[1, 4, 5], [-1, -2, 3], [3, -2, -1]], "nearest_image_Å": 12.6}, "run_times": ["a rough start in PBEsol or PBEsol+U, an HSE06 relaxation, and the couplings in HSE06 and then in the three other methods, in VASP (159 atoms): 4,234 s on 16 vCPUs (Intel Xeon)."]}